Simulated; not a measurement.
{"formula": "La8CSe4S3", "space_group": "R-3m", "property": "electric field gradients and quadrupole couplings", "method": {"name": "r²SCAN+rVV10", "program": "dft", "known_error": "In our tests on 74 crystals, 83 quadrupole couplings of various elements lay typically 10% from the measured ones, and within 25% four times in five, though small ones can be far off."}, "notes": ["The gradients are for atoms at rest. Vzz is the tensor's principal value of largest size. A coupling is the size of eQVzz/h, for the isotope's tabulated quadrupole moment Q (Stone, IAEA, INDC(NDS)-0833, 2021). A site's number counts its element's sites in the structure's order."], "caution": "Some of these results are doubtful; see the notes after them.", "structure": {"cell": {"a": 8.351, "c": 20.849}, "sites": [["La", "6c", 0, 0, 0.2551], ["La", "18h", 0.1559, 0.8441, 0.0738], ["C", "3a", 0, 0, 0], ["Se", "3b", 0, 0, 0.5], ["Se", "9d", 0.5, 0, 0.5], ["S", "9e", 0.5, 0, 0]], "relaxed_in": "r²SCAN+rVV10", "starting_structure": "a calculated one from the Alexandria database"}, "values": {"sites": {"La1": {"Vzz_1e21_V_per_m2": 0.27, "asymmetry": 0.0, "Vzz_axis": "along c", "isotope": "139La", "quadrupole_coupling_size_MHz": 1.35, "highest_NQR_line_MHz": 0.289}, "La2": {"Vzz_1e21_V_per_m2": -4.46, "asymmetry": 0.02, "Vzz_axis": "towards a neighbouring C", "isotope": "139La", "quadrupole_coupling_size_MHz": 22.2, "highest_NQR_line_MHz": 4.76}, "C": {"Vzz_1e21_V_per_m2": 0.06, "asymmetry": 0.0}, "Se1": {"Vzz_1e21_V_per_m2": 0.68, "asymmetry": 0.0}, "Se2": {"Vzz_1e21_V_per_m2": -1.1, "asymmetry": 0.66}, "S": {"Vzz_1e21_V_per_m2": -0.24, "asymmetry": 0.95, "isotope": "33S", "quadrupole_coupling_size_MHz": 0.394, "highest_NQR_line_MHz": 0.225}}}, "ground_state": {"method": "r²SCAN+rVV10", "program": "dft", "energy_above_hull_meV_per_atom": 0, "magnetic_order": "none"}, "notes_on_the_results": {"notes": ["At C, Se1, Se2 and S, a coarser mesh of k-points may change the gradient by up to a quarter, or by 0.04 × 10²¹ V/m² where it is small.", "Where the asymmetry is near 1, Vzz's sign and axis say little."]}, "run_times": {"this_property": ["r²SCAN+rVV10 single point with electric field gradients, 2 runs (16 atoms): 17 s (6×6×6 k-mesh) and 22 s (448 k-points) on 16 vCPUs (AMD EPYC)."]}}